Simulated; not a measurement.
{"formula": "Y3PtGa3Sn2", "space_group": "P-62m", "property": "Bader charges", "method": {"name": "r²SCAN, with Bader's analysis of the density", "program": "our DFT code", "known_error": "In our tests on over 100 crystals, our DFT code's and VASP's mean charges of an element differed by 0.01 e in the median, and by about 0.3 e at most, in perchlorates, where our DFT code's match a calculation with all the electrons."}, "notes": ["A Bader charge is not an oxidation state: in a salt it's usually smaller, and in an alloy it also counts how the atoms share the space.", "Our own script averages the atoms' charges, and gives any maximum of the density on a bond between two like atoms of a non-metal or metalloid to those atoms.", "Electrons between the atoms, as in an electride, count as an atom's unless the density has a maximum there.", "The values leave out spin–orbit coupling."], "values": {"mean_charges_e": {"Y": 1.6, "Pt": -1.65, "Ga": -0.1, "Sn": -1.43}, "mean_basin_volumes_Å3": {"Y": 16.7, "Pt": 25.7, "Ga": 19.4, "Sn": 32.7}}, "structure": {"cell": {"a": 7.3, "c": 4.323}, "sites": [["Y", "3f", 0.3914, 0, 0], ["Pt", "1a", 0, 0, 0], ["Ga", "3g", 0.7766, 0, 0.5], ["Sn", "2d", "1/3", "2/3", 0.5]], "relaxed_in": "r²SCAN", "starting_structure": "a calculated one from the Alexandria database"}, "ground_state": {"method": "r²SCAN", "program": "our DFT code", "energy_above_hull_meV_per_atom": 87, "magnetic_order": "none"}, "run_times": {"this_property": ["Our DFT code, r²SCAN single point with Bader charges (9 atoms, 588 k-points): 28 s on 4 vCPUs (AMD EPYC)."]}}